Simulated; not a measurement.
{"material": "amorphous Ta₂O₅ on InAlAs₂", "family": "amorphous insulators on silicon, germanium and other cubic channels", "design": {"channel": "InAlAs2", "host": "Ta", "guest": null, "share": 0.3, "nitrogen": 0}, "what": "one periodic stack of amorphous Ta₂O₅ and InAlAs₂(001), with two interfaces", "formula": "Al24In24Ta38As40O107", "method": "A stack is periodic, with two abrupt interfaces on InAlAs₂(001), and has no native oxide, interlayer, hydrogen or fixed charge. Both of the channel's faces end in Al and In. The insulator has just enough extra anions to take the electrons of the faces' cut bonds. The channel is an unstrained, ordered cell of eight atoms, and not a random alloy. The insulator was melted and quenched between the faces by the learned potential PET-MAD, with every mass set to 25 u, under restraints that keep the channel whole, its back bonds free of anions, the anions apart and the film unpolarised. Then r²SCAN relaxed it for up to about eight steps at one k-point, with the channel's inner planes held, and lined up the two sides by the potentials at their atoms. The insulator's edges are medians over 6 cells of the glass alone, which PET-MAD quenched and r²SCAN relaxed. They are from PBE0 with 1/ε∞ of exact exchange, in one snapshot of PET-MAD's zero-point and 300 K vibrations. The channel's edges are HSE06's at r²SCAN's lattice, with the valence edge raised as spin–orbit coupling raises r²SCAN's. The code is our DFT code, but for the channel's lattice and spin–orbit shift and the glass's ε∞, which are VASP's.", "check_against_measurements": {"summary": "This method failed its check, against internal photoemission from one group on 12 channels and photoemission from seven groups on silicon. Between channels, a change in the insulator's conduction edge over the channel's valence edge was 0.68 eV off (root mean square), where 0.5 was allowed and predicting no change gives 0.70. A change of insulator was 0.69 eV off for electrons, against 0.64, and 0.87 for holes, against 0.92. Without silica, both were about twice as far off as predicting no change. Against internal photoemission, the conduction edges of insulators other than silica lay 0.5 eV too low on silicon, on average, and 0.5 eV too high on germanium. Barriers for holes were 0.7 eV too high on average, and Al₂O₃'s and HfO₂'s on silicon 0.9 to 2.3 eV too high. Nine of the alloy channels weren't compared, SiGe among them. The channel's gap, which the barrier for electrons subtracts, is unchecked, as are the density, the permittivity and the bonds.", "properties": {}}, "caveats": ["The potential feels no long-range field, and it sets where the ions near the interface end up, and so the interface's dipole. Melting eight pairs again in r²SCAN moved their mean barriers by up to 0.7 eV, and the standard errors leave that out.", "A stack has a gap if r²SCAN gives it over 0.3 eV at its one k-point. The others are averaged in, and the mean is unsound if they are the majority.", "By our own rule, a cell is partly crystallised if its cations' strongest Bragg peak is over half a perfect crystal's. Glassy ones have 0.15 to 0.4 of it, and some lie between.", "The hybrid's gaps of these glasses can miss those of real films by about 2 eV either way. Silica's is 9.9 eV against a measured 8.9 (Afanas'ev and Stesmans, 2000)."], "this_stack": {"electron_barrier_ev": 1.059, "hole_barrier_ev": 3.259, "r2scan_gap_at_one_k_point_ev": 1.691}, "mean_of_all_stacks": {"electron_barrier_ev": 0.984, "hole_barrier_ev": 3.334, "percent_with_a_gap": 100.0}, "partly_crystallised": false, "strongest_bragg_peak_of_the_cations": 0.264, "mean_atom_of_the_channel_faces": {"bonds_to_insulator_anions": 2.25, "bonds_to_insulator_cations": 0.0, "bonds_along_the_face": 0.0, "share_with_under_four_bonds": 0.062}, "largest_force_left_ev_angstrom": 0.113, "quench_ps": 13.8, "structure_from_learned_potential": {"lattice_angstrom": [[11.771, 0.0, 0.0], [0.0, 11.771, 0.0], [0.0, 0.0, 32.66]], "sites_fractional": [["Al", 0.9814, 0.9951, 0.444], ["In", 0.2781, 0.2953, 0.4533], ["Al", 0.0218, 0.525, 0.4504], ["In", 0.2847, 0.7846, 0.4467], ["Al", 0.4858, 0.0101, 0.4517], ["In", 0.6943, 0.2248, 0.4484], ["Al", 0.4856, 0.5187, 0.4664], ["In", 0.7657, 0.7677, 0.4475], ["As", 0.1163, 0.3805, 0.4069], ["As", 0.3817, 0.1409, 0.4064], ["As", 0.1149, 0.8768, 0.4048], ["As", 0.3833, 0.624, 0.4051], ["As", 0.5968, 0.3913, 0.4096], ["As", 0.8661, 0.1323, 0.4053], ["As", 0.6066, 0.8788, 0.4069], ["As", 0.8961, 0.6365, 0.4038], ["Al", 0.9977, 0.2522, 0.3623], ["In", 0.2515, 0.0067, 0.3612], ["Al", 0.0065, 0.7544, 0.3585], ["In", 0.2489, 0.503, 0.3601], ["Al", 0.5011, 0.2575, 0.3611], ["In", 0.744, 0.9964, 0.3599], ["Al", 0.4984, 0.7482, 0.3611], ["In", 0.7502, 0.501, 0.3632], ["As", 0.1142, 0.125, 0.3154], ["As", 0.3858, 0.375, 0.3154], ["As", 0.1142, 0.625, 0.3154], ["As", 0.3858, 0.875, 0.3154], ["As", 0.6142, 0.125, 0.3154], ["As", 0.8858, 0.375, 0.3154], ["As", 0.6142, 0.625, 0.3154], ["As", 0.8858, 0.875, 0.3154], ["Al", 0.0, 0.0, 0.2703], ["In", 0.25, 0.25, 0.2703], ["Al", 0.0, 0.5, 0.2703], ["In", 0.25, 0.75, 0.2703], ["Al", 0.5, 0.0, 0.2703], ["In", 0.75, 0.25, 0.2703], ["Al", 0.5, 0.5, 0.2703], ["In", 0.75, 0.75, 0.2703], ["As", 0.1142, 0.375, 0.2253], ["As", 0.3858, 0.125, 0.2253], ["As", 0.1142, 0.875, 0.2253], ["As", 0.3858, 0.625, 0.2253], ["As", 0.6142, 0.375, 0.2253], ["As", 0.8858, 0.125, 0.2253], ["As", 0.6142, 0.875, 0.2253], ["As", 0.8858, 0.625, 0.2253], ["Al", 0.0, 0.25, 0.1802], ["In", 0.25, 0.0, 0.1802], ["Al", 0.0, 0.75, 0.1802], ["In", 0.25, 0.5, 0.1802], ["Al", 0.5, 0.25, 0.1802], ["In", 0.75, 0.0, 0.1802], ["Al", 0.5, 0.75, 0.1802], ["In", 0.75, 0.5, 0.1802], ["As", 0.1142, 0.125, 0.1352], ["As", 0.3858, 0.375, 0.1352], ["As", 0.1142, 0.625, 0.1352], ["As", 0.3858, 0.875, 0.1352], ["As", 0.6142, 0.125, 0.1352], ["As", 0.8858, 0.375, 0.1352], ["As", 0.6142, 0.625, 0.1352], ["As", 0.8858, 0.875, 0.1352], ["Al", 0.0058, 0.9953, 0.0911], ["In", 0.2519, 0.2454, 0.0874], ["Al", 0.0005, 0.5001, 0.0904], ["In", 0.2528, 0.7474, 0.0861], ["Al", 0.4887, 0.0077, 0.09], ["In", 0.7589, 0.2444, 0.0884], ["Al", 0.5034, 0.4947, 0.0906], ["In", 0.7461, 0.7541, 0.0912], ["As", 0.0996, 0.3666, 0.0448], ["As", 0.3993, 0.1386, 0.0397], ["As", 0.1121, 0.881, 0.0401], ["As", 0.4021, 0.6169, 0.0436], ["As", 0.6245, 0.3762, 0.043], ["As", 0.8966, 0.1122, 0.0456], ["As", 0.5966, 0.8706, 0.0505], ["As", 0.8913, 0.6354, 0.0479], ["Al", 0.0116, 0.2231, 0.9922], ["In", 0.2522, 0.0189, 0.9981], ["Al", 0.9473, 0.7906, 0.0011], ["In", 0.2591, 0.4785, 0.009], ["Al", 0.5861, 0.2541, 0.9829], ["In", 0.7265, 0.007, 0.0096], ["Al", 0.5327, 0.7355, 0.9936], ["In", 0.7451, 0.5268, 0.0038], ["O", 0.8442, 0.211, 0.8864], ["O", 0.5866, 0.8574, 0.9593], ["O", 0.4883, 0.0125, 0.8843], ["Ta", 0.6598, 0.8651, 0.829], ["Ta", 0.77, 0.5728, 0.6086], ["O", 0.9607, 0.0405, 0.5377], ["O", 0.7218, 0.0643, 0.5324], ["O", 0.8398, 0.8453, 0.692], ["O", 0.4799, 0.7938, 0.5458], ["Ta", 0.4362, 0.6382, 0.836], ["O", 0.1266, 0.6925, 0.5776], ["O", 0.7111, 0.4252, 0.6191], ["O", 0.6664, 0.6449, 0.5716], ["O", 0.0117, 0.7533, 0.9553], ["O", 0.8804, 0.2302, 0.966], ["O", 0.1058, 0.6595, 0.6664], ["O", 0.6564, 0.663, 0.9752], ["Ta", 0.7317, 0.7796, 0.9329], ["Ta", 0.0328, 0.1765, 0.7853], ["O", 0.4058, 0.8141, 0.7256], ["Ta", 0.013, 0.5293, 0.6661], ["O", 0.8831, 0.9106, 0.4728], ["O", 0.999, 0.2157, 0.7291], ["O", 0.0466, 0.0147, 0.7901], ["O", 0.4833, 0.453, 0.605], ["O", 0.6106, 0.8125, 0.6975], ["Ta", 0.3476, 0.8921, 0.5395], ["O", 0.4211, 0.1649, 0.8092], ["O", 0.8254, 0.4962, 0.5575], ["Ta", 0.3498, 0.1711, 0.7591], ["Ta", 0.203, 0.2711, 0.9334], ["Ta", 0.2956, 0.6639, 0.9213], ["O", 0.4638, 0.2652, 0.8785], ["O", 0.131, 0.5626, 0.8303], ["O", 0.0574, 0.9581, 0.8941], ["O", 0.8575, 0.8468, 0.9056], ["O", 0.8393, 0.8659, 0.5753], ["O", 0.4094, 0.7704, 0.881], ["O", 0.7519, 0.4177, 0.8885], ["O", 0.2829, 0.1457, 0.9087], ["O", 0.8305, 0.5342, 0.813], ["O", 0.0535, 0.3386, 0.8009], ["O", 0.7447, 0.6545, 0.7477], ["Ta", 0.1198, 0.0015, 0.8432], ["O", 0.0765, 0.2211, 0.5728], ["Ta", 0.5742, 0.4343, 0.6519], ["O", 0.9655, 0.437, 0.8809], ["Ta", 0.57, 0.1285, 0.5435], ["O", 0.7064, 0.027, 0.8403], ["O", 0.1088, 0.4728, 0.5458], ["O", 0.4037, 0.0444, 0.7308], ["O", 0.9204, 0.3781, 0.6578], ["Ta", 0.2777, 0.7395, 0.7053], ["O", 0.3027, 0.3456, 0.9652], ["O", 0.1724, 0.767, 0.7493], ["Ta", 0.8562, 0.5499, 0.8684], ["Ta", 0.8672, 0.8788, 0.6353], ["O", 0.2051, 0.8648, 0.6773], ["O", 0.7935, 0.0237, 0.6373], ["O", 0.5537, 0.5026, 0.5208], ["Ta", 0.7803, 0.4669, 0.5056], ["O", 0.0026, 0.4643, 0.7225], ["O", 0.3283, 0.5554, 0.5452], ["O", 0.1798, 0.7552, 0.9026], ["O", 0.5852, 0.2787, 0.6613], ["O", 0.636, 0.1219, 0.976], ["O", 0.2238, 0.0094, 0.5344], ["O", 0.2765, 0.0185, 0.8409], ["O", 0.2901, 0.5764, 0.7247], ["Ta", 0.3918, 0.1261, 0.8671], ["Ta", 0.1872, 0.6193, 0.5326], ["O", 0.0231, 0.8647, 0.628], ["O", 0.965, 0.6693, 0.8707], ["O", 0.6513, 0.2771, 0.8377], ["O", 0.1394, 0.1533, 0.9735], ["O", 0.2778, 0.8601, 0.5901], ["Ta", 0.8889, 0.3425, 0.9252], ["O", 0.6178, 0.1359, 0.5992], ["O", 0.8013, 0.4122, 0.7416], ["O", 0.2005, 0.239, 0.5057], ["Ta", 0.1456, 0.3622, 0.5836], ["O", 0.1966, 0.1709, 0.766], ["O", 0.3059, 0.6976, 0.6492], ["O", 0.8456, 0.461, 0.9578], ["O", 0.071, 0.0832, 0.471], ["O", 0.3493, 0.9428, 0.9483], ["O", 0.8822, 0.6132, 0.6949], ["O", 0.1242, 0.4323, 0.6342], ["Ta", 0.1353, 0.7066, 0.8004], ["O", 0.117, 0.6063, 0.4796], ["O", 0.2597, 0.766, 0.512], ["O", 0.7831, 0.2075, 0.6889], ["Ta", 0.1147, 0.1182, 0.5249], ["Ta", 0.591, 0.3747, 0.8837], ["Ta", 0.8907, 0.3177, 0.7079], ["Ta", 0.739, 0.7149, 0.694], ["O", 0.7816, 0.7359, 0.6327], ["O", 0.3022, 0.69, 0.81], ["O", 0.5843, 0.3459, 0.9408], ["O", 0.3849, 0.4141, 0.4843], ["O", 0.4929, 0.4772, 0.701], ["O", 0.8675, 0.1826, 0.796], ["O", 0.4565, 0.0227, 0.5482], ["O", 0.998, 0.649, 0.7747], ["O", 0.6339, 0.8402, 0.8884], ["Ta", 0.8324, 0.9536, 0.5288], ["O", 0.2849, 0.4062, 0.7926], ["O", 0.0529, 0.3294, 0.9438], ["O", 0.3877, 0.3036, 0.7319], ["O", 0.3337, 0.5664, 0.8786], ["O", 0.2085, 0.3468, 0.8804], ["O", 0.9288, 0.5751, 0.6189], ["Ta", 0.433, 0.4218, 0.5491], ["O", 0.8133, 0.844, 0.9828], ["O", 0.5001, 0.2726, 0.542], ["O", 0.7255, 0.6099, 0.4861], ["O", 0.5375, 0.511, 0.8646], ["O", 0.2983, 0.3442, 0.5749], ["Ta", 0.4657, 0.8777, 0.9197], ["Ta", 0.5989, 0.7044, 0.5231], ["Ta", 0.1662, 0.4117, 0.83], ["O", 0.5938, 0.9306, 0.775], ["O", 0.0801, 0.1562, 0.8448], ["Ta", 0.6761, 0.1333, 0.6548], ["O", 0.665, 0.5846, 0.6616], ["O", 0.222, 0.5733, 0.9574], ["O", 0.7216, 0.3195, 0.5013], ["O", 0.569, 0.1105, 0.4795], ["Ta", 0.3879, 0.4692, 0.7462], ["O", 0.5113, 0.6667, 0.4762], ["Ta", 0.7676, 0.1717, 0.8401], ["Ta", 0.8774, 0.5587, 0.7548], ["O", 0.419, 0.7263, 0.9557], ["O", 0.5505, 0.7409, 0.8207], ["Ta", 0.1745, 0.7823, 0.6278], ["O", 0.7873, 0.8028, 0.8169], ["Ta", 0.5241, 0.9259, 0.7256], ["O", 0.6999, 0.8239, 0.508], ["O", 0.4671, 0.5426, 0.7871], ["O", 0.7589, 0.6446, 0.9032], ["Ta", 0.0159, 0.7984, 0.9012], ["O", 0.0925, 0.8293, 0.8325], ["O", 0.5907, 0.037, 0.6868], ["O", 0.9159, 0.4552, 0.4779], ["O", 0.3874, 0.9199, 0.4765]]}, "structure_after_r2scan": {"lattice_angstrom": [[11.771, 0.0, 0.0], [0.0, 11.771, 0.0], [0.0, 0.0, 32.66]], "sites_fractional": [["Al", 0.9897, 0.9917, 0.4441], ["In", 0.2731, 0.2872, 0.4557], ["Al", 0.0141, 0.5187, 0.4517], ["In", 0.2862, 0.7757, 0.446], ["Al", 0.4899, 0.0024, 0.4503], ["In", 0.7034, 0.2143, 0.4477], ["Al", 0.4918, 0.5077, 0.4656], ["In", 0.7698, 0.7625, 0.4471], ["As", 0.1148, 0.3762, 0.4087], ["As", 0.382, 0.1386, 0.4079], ["As", 0.1203, 0.8722, 0.4049], ["As", 0.3888, 0.6178, 0.4054], ["As", 0.6045, 0.3849, 0.4104], ["As", 0.873, 0.127, 0.4054], ["As", 0.6098, 0.8725, 0.4067], ["As", 0.8989, 0.6341, 0.4034], ["Al", 0.9992, 0.2516, 0.3618], ["In", 0.2524, 0.0065, 0.3611], ["Al", 0.0072, 0.7542, 0.358], ["In", 0.247, 0.5, 0.3608], ["Al", 0.5004, 0.2559, 0.3613], ["In", 0.7447, 0.9956, 0.3597], ["Al", 0.4987, 0.7467, 0.3604], ["In", 0.7512, 0.5008, 0.3629], ["As", 0.1142, 0.125, 0.3154], ["As", 0.3858, 0.375, 0.3154], ["As", 0.1142, 0.625, 0.3154], ["As", 0.3858, 0.875, 0.3154], ["As", 0.6142, 0.125, 0.3154], ["As", 0.8858, 0.375, 0.3154], ["As", 0.6142, 0.625, 0.3154], ["As", 0.8858, 0.875, 0.3154], ["Al", 0.0, 0.0, 0.2703], ["In", 0.25, 0.25, 0.2703], ["Al", 0.0, 0.5, 0.2703], ["In", 0.25, 0.75, 0.2703], ["Al", 0.5, 0.0, 0.2703], ["In", 0.75, 0.25, 0.2703], ["Al", 0.5, 0.5, 0.2703], ["In", 0.75, 0.75, 0.2703], ["As", 0.1142, 0.375, 0.2253], ["As", 0.3858, 0.125, 0.2253], ["As", 0.1142, 0.875, 0.2253], ["As", 0.3858, 0.625, 0.2253], ["As", 0.6142, 0.375, 0.2253], ["As", 0.8858, 0.125, 0.2253], ["As", 0.6142, 0.875, 0.2253], ["As", 0.8858, 0.625, 0.2253], ["Al", 0.0, 0.25, 0.1802], ["In", 0.25, 0.0, 0.1802], ["Al", 0.0, 0.75, 0.1802], ["In", 0.25, 0.5, 0.1802], ["Al", 0.5, 0.25, 0.1802], ["In", 0.75, 0.0, 0.1802], ["Al", 0.5, 0.75, 0.1802], ["In", 0.75, 0.5, 0.1802], ["As", 0.1142, 0.125, 0.1352], ["As", 0.3858, 0.375, 0.1352], ["As", 0.1142, 0.625, 0.1352], ["As", 0.3858, 0.875, 0.1352], ["As", 0.6142, 0.125, 0.1352], ["As", 0.8858, 0.375, 0.1352], ["As", 0.6142, 0.625, 0.1352], ["As", 0.8858, 0.875, 0.1352], ["Al", 0.0071, 0.9938, 0.0907], ["In", 0.255, 0.2428, 0.0874], ["Al", 0.0031, 0.4968, 0.0901], ["In", 0.2535, 0.7458, 0.0865], ["Al", 0.4933, 0.0042, 0.0891], ["In", 0.7595, 0.2431, 0.0886], ["Al", 0.5042, 0.4943, 0.0905], ["In", 0.749, 0.751, 0.0912], ["As", 0.1014, 0.3608, 0.0445], ["As", 0.4036, 0.1366, 0.0385], ["As", 0.1137, 0.8764, 0.0395], ["As", 0.4024, 0.6167, 0.0434], ["As", 0.6216, 0.3716, 0.0431], ["As", 0.8972, 0.1119, 0.0454], ["As", 0.5994, 0.865, 0.0494], ["As", 0.8932, 0.6308, 0.0474], ["Al", 0.0179, 0.217, 0.9915], ["In", 0.258, 0.0109, 0.9978], ["Al", 0.9503, 0.7824, 0.0003], ["In", 0.2629, 0.472, 0.0091], ["Al", 0.578, 0.2472, 0.984], ["In", 0.7306, 0.0023, 0.0089], ["Al", 0.536, 0.7275, 0.9928], ["In", 0.7472, 0.5182, 0.0045], ["O", 0.846, 0.1996, 0.8854], ["O", 0.5903, 0.8478, 0.9585], ["O", 0.4916, 0.0014, 0.8835], ["Ta", 0.6634, 0.8553, 0.8279], ["Ta", 0.7755, 0.5615, 0.6069], ["O", 0.9717, 0.0282, 0.5388], ["O", 0.7352, 0.0587, 0.5313], ["O", 0.8524, 0.829, 0.6899], ["O", 0.487, 0.79, 0.5468], ["Ta", 0.4415, 0.6252, 0.8344], ["O", 0.1358, 0.678, 0.5762], ["O", 0.7295, 0.4125, 0.624], ["O", 0.6654, 0.6357, 0.5715], ["O", 0.0161, 0.7422, 0.9549], ["O", 0.8892, 0.2146, 0.9641], ["O", 0.1138, 0.6433, 0.665], ["O", 0.6602, 0.6543, 0.9748], ["Ta", 0.7354, 0.7685, 0.9323], ["Ta", 0.0377, 0.1629, 0.7841], ["O", 0.4123, 0.7978, 0.7225], ["Ta", 0.0238, 0.512, 0.6619], ["O", 0.8926, 0.9043, 0.4725], ["O", 0.0077, 0.1999, 0.7275], ["O", 0.0523, 0.0019, 0.788], ["O", 0.5017, 0.4436, 0.6017], ["O", 0.6223, 0.7993, 0.6972], ["Ta", 0.3574, 0.8847, 0.5372], ["O", 0.4225, 0.1535, 0.8088], ["O", 0.8164, 0.4809, 0.5562], ["Ta", 0.3563, 0.1575, 0.7579], ["Ta", 0.2076, 0.2614, 0.9334], ["Ta", 0.3016, 0.6515, 0.9193], ["O", 0.4687, 0.2532, 0.8786], ["O", 0.1353, 0.5501, 0.8291], ["O", 0.0621, 0.9435, 0.8927], ["O", 0.8624, 0.8339, 0.9047], ["O", 0.8481, 0.8519, 0.5734], ["O", 0.4139, 0.7569, 0.8796], ["O", 0.7556, 0.4068, 0.8887], ["O", 0.2881, 0.1338, 0.9095], ["O", 0.8407, 0.5186, 0.811], ["O", 0.0642, 0.3242, 0.8005], ["O", 0.7566, 0.6414, 0.746], ["Ta", 0.1241, 0.9862, 0.8416], ["O", 0.0869, 0.2031, 0.5766], ["Ta", 0.5841, 0.4209, 0.6503], ["O", 0.9688, 0.4275, 0.8816], ["Ta", 0.5804, 0.1185, 0.5409], ["O", 0.7106, 0.0162, 0.8393], ["O", 0.1211, 0.4602, 0.5434], ["O", 0.4105, 0.0295, 0.7305], ["O", 0.9387, 0.3569, 0.6542], ["Ta", 0.283, 0.724, 0.7024], ["O", 0.3064, 0.3358, 0.9655], ["O", 0.1795, 0.7518, 0.747], ["Ta", 0.8598, 0.5373, 0.8668], ["Ta", 0.8781, 0.866, 0.633], ["O", 0.2126, 0.8498, 0.6754], ["O", 0.8024, 0.0093, 0.6364], ["O", 0.5753, 0.4745, 0.5165], ["Ta", 0.7637, 0.4551, 0.5049], ["O", 0.0135, 0.4486, 0.7188], ["O", 0.3397, 0.5452, 0.5438], ["O", 0.1844, 0.7428, 0.9019], ["O", 0.5915, 0.2651, 0.6599], ["O", 0.6375, 0.1186, 0.9767], ["O", 0.2355, 0.0058, 0.5338], ["O", 0.2805, 0.0055, 0.8412], ["O", 0.2985, 0.5609, 0.7232], ["Ta", 0.3944, 0.1151, 0.867], ["Ta", 0.196, 0.6067, 0.5306], ["O", 0.0338, 0.852, 0.6262], ["O", 0.969, 0.6561, 0.8697], ["O", 0.6552, 0.2675, 0.8379], ["O", 0.1449, 0.1448, 0.9738], ["O", 0.2835, 0.8524, 0.5885], ["Ta", 0.8914, 0.3305, 0.9248], ["O", 0.6285, 0.1241, 0.5975], ["O", 0.813, 0.3941, 0.7394], ["O", 0.1946, 0.2452, 0.511], ["Ta", 0.1601, 0.3451, 0.5794], ["O", 0.2036, 0.1581, 0.766], ["O", 0.3126, 0.6818, 0.6462], ["O", 0.8464, 0.4429, 0.9595], ["O", 0.0801, 0.0785, 0.4716], ["O", 0.3565, 0.9309, 0.9483], ["O", 0.8878, 0.5919, 0.6917], ["O", 0.1367, 0.42, 0.6292], ["Ta", 0.1413, 0.6927, 0.7981], ["O", 0.116, 0.598, 0.4797], ["O", 0.2666, 0.757, 0.5117], ["O", 0.7912, 0.1945, 0.6862], ["Ta", 0.1198, 0.1084, 0.5262], ["Ta", 0.5937, 0.3641, 0.8838], ["Ta", 0.9026, 0.3015, 0.7045], ["Ta", 0.7499, 0.7011, 0.6919], ["O", 0.7926, 0.7226, 0.6306], ["O", 0.3077, 0.6775, 0.8083], ["O", 0.5834, 0.3389, 0.941], ["O", 0.3904, 0.4046, 0.4849], ["O", 0.5053, 0.4644, 0.7], ["O", 0.8741, 0.1737, 0.7953], ["O", 0.4667, 0.0137, 0.5474], ["O", 0.0066, 0.6313, 0.7719], ["O", 0.6384, 0.8298, 0.8876], ["Ta", 0.8411, 0.9445, 0.5278], ["O", 0.2952, 0.3958, 0.7917], ["O", 0.0577, 0.3207, 0.944], ["O", 0.398, 0.291, 0.7316], ["O", 0.3372, 0.5525, 0.8761], ["O", 0.2134, 0.3319, 0.8789], ["O", 0.9355, 0.5585, 0.6157], ["Ta", 0.4426, 0.4095, 0.5467], ["O", 0.817, 0.8356, 0.9817], ["O", 0.5065, 0.2593, 0.5409], ["O", 0.7287, 0.612, 0.4875], ["O", 0.5421, 0.5009, 0.8643], ["O", 0.316, 0.3328, 0.5753], ["Ta", 0.4702, 0.8651, 0.9185], ["Ta", 0.608, 0.702, 0.5229], ["Ta", 0.1767, 0.4004, 0.8288], ["O", 0.5963, 0.9164, 0.7736], ["O", 0.081, 0.1398, 0.844], ["Ta", 0.6831, 0.1192, 0.6526], ["O", 0.6684, 0.578, 0.6591], ["O", 0.2293, 0.5625, 0.956], ["O", 0.7281, 0.2991, 0.5025], ["O", 0.5767, 0.0985, 0.4787], ["Ta", 0.3988, 0.4562, 0.7444], ["O", 0.5096, 0.6528, 0.4808], ["Ta", 0.7712, 0.1615, 0.8388], ["Ta", 0.8857, 0.5414, 0.7519], ["O", 0.4252, 0.7136, 0.954], ["O", 0.5556, 0.7291, 0.8204], ["Ta", 0.1855, 0.77, 0.6244], ["O", 0.7913, 0.7922, 0.8169], ["Ta", 0.53, 0.9114, 0.7236], ["O", 0.7041, 0.8252, 0.5078], ["O", 0.4762, 0.5301, 0.7857], ["O", 0.7657, 0.6331, 0.9029], ["Ta", 0.0194, 0.7848, 0.9005], ["O", 0.0972, 0.8148, 0.8302], ["O", 0.5981, 0.0237, 0.6854], ["O", 0.9011, 0.4522, 0.4765], ["O", 0.3926, 0.9117, 0.4761]]}, "definitions": "The barrier for holes is the channel's valence edge less the insulator's, and that for electrons is the insulator's conduction edge less the channel's. By our own rule, the glass's valence edge passes over one filled level for every 20 anions, which in oxides usually puts it 0.2 to 0.7 eV under the highest, and with nitrogen can put it further. Its conduction edge passes over up to as many empty levels that are spread over fewer than ten atoms.", "run_times": ["r²SCAN and HSE06 on the channel's crystal in our DFT code (8 atoms): 322 s on 16 vCPUs (Intel Xeon).", "melt, quench and vibrations of the glass with PET-MAD, 6 runs (98 atoms): 900 to 1,981 s each on 4 vCPUs (AMD EPYC, Intel Xeon).", "r²SCAN relaxation of the glass in our DFT code, 6 runs (98 atoms): 135 to 507 s each on 16 vCPUs (AMD EPYC, Intel Xeon).", "levels of the glass in our DFT code, once with HSE06 and twice with dielectric-dependent PBE0, 6 runs (98 atoms): 205 to 414 s each on 16 vCPUs (AMD EPYC).", "melt and quench of the insulator on the channel with PET-MAD, 10 runs (233 atoms): 601 to 1,482 s each on 16 vCPUs (AMD EPYC, Intel Xeon).", "r²SCAN relaxation of the stack in our DFT code, 10 runs (233 atoms): 204 to 470 s each on 16 vCPUs (AMD EPYC, Intel Xeon)."]}